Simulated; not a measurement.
{"formula": "BiCu2InSe4", "space_group": "I-42m", "property": "spin–orbit splittings at the band edges", "method": {"name": "r²SCAN with spin–orbit coupling", "program": "dft", "known_error": "In our tests on 11 semiconductors with no atom heavier than tellurium, r²SCAN's split-off energies were typically 5% under the measured ones (in Carrier and Wei, arXiv:cond-mat/0403409), while its gaps are usually too narrow, and its spin splittings have had only one test against measurement (Sakano et al., arXiv:1205.3005)."}, "notes": ["The bands, and so the gap, were made self-consistent with spin–orbit coupling, with no atom moved.", "Coordinates of k are in the reciprocal axes of the conventional cell.", "The remaining notes are on the crystal's structure and ground state.", "r²SCAN+rVV10 puts Cu's and Ag's filled d levels too high, so such a compound's gap is typically 0.6 to 1.1 eV too narrow, and can close.", "With spin–orbit coupling a gap in r²SCAN+rVV10 is usually too narrow, so it needn't be nearer the real one than the gap without."], "caution": "Some of these results are doubtful; see the notes after them.", "structure": {"cell": {"a": 5.967, "c": 11.597}, "sites": [["Bi", "2a", 0, 0, 0], ["Cu", "4d", 0, 0.5, 0.25], ["In", "2b", 0, 0, 0.5], ["Se", "8i", 0.233, 0.233, 0.3522]], "relaxed_in": "r²SCAN+rVV10", "starting_structure": "a calculated one from the Alexandria database"}, "values": {"r²SCAN_gap_without_the_coupling_eV": 0.84, "r²SCAN_gap_with_the_coupling_eV": 0.46, "valence_top_at": "near k = (0.61, 0, 0.01)", "conduction_bottom_at": "near k = (0.07, 0.03, 0.98)", "valence_spin_splitting_meV": 37, "conduction_spin_splitting_meV": 220, "conduction_spin_splitting_coefficient_α_eV_Å": 1.4}, "ground_state": {"method": "r²SCAN+rVV10", "program": "dft", "energy_above_hull_meV_per_atom": 90, "magnetic_order": "none"}, "notes_on_the_results": {"notes": ["In so narrow a gap the coupling may have inverted the bands, which this calculation doesn't check.", "r²SCAN's gap with the coupling, 0.46 eV, is well under HSE06's with spin–orbit coupling, 0.81, which can make the spin splittings many times too large.", "Without the coupling, neither edge is a threefold level that lies clear of the other bands, so no split-off energy is given.", "Spins at the valence edge: the band's two branches lie 37 meV apart. The edge is a valley away from the k-points at which time reversal makes them meet, so it has no linear coefficient. Of such points the band comes nearest to the edge at Γ, 73 meV lower, near which its branches part by 2αk, with α of 0.19 eV Å across [0 0 1] and next to nothing along it.", "Spins at the conduction edge: the band's two branches lie 217 meV apart. The edge lies 0.084 Å⁻¹ from the zone-boundary point k = (0, 0, 1), where time reversal makes them meet, and 56 meV lower than the band there. Near that point they part by 2αk, with a linear coefficient α of 1.39 eV Å across [0 0 1] and next to nothing along it. The spins turn the opposite way to k as k goes round the point, in Dresselhaus's pattern. Their component along any one axis makes up at most 50% of their squared length, with each direction of k weighted by its splitting squared. Rashba's pattern makes up 0% of the spins' squared length, with the same weights."]}, "run_times": {"this_property": ["r²SCAN single point, 2 runs (8 atoms): 8 s (75 k-points) and 13 s (200 k-points) on 4 vCPUs (AMD EPYC).", "r²SCAN single point with band energies, 3 runs (8 atoms, 147 k-points): from 12 s (bands at 11 k-points) to 21 s (bands at 70 k-points) on 4 vCPUs (AMD EPYC), summing to 47 s.", "r²SCAN+SOC single point with band energies (8 atoms, 75 k-points, with a search for the band edges over many further k-points): 24 s on 16 vCPUs (AMD EPYC).", "Together these used 11 vCPU-minutes."]}}